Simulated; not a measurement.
{"material": "amorphous Ti₅₁Zr₄₉ oxide", "family": "optical oxide films and glasses", "design": {"base": "Ti", "second": "Zr", "second_percent": 49, "third": null, "third_percent": 0, "fourth": null, "fourth_percent": 0}, "nominal_atomic_percent": {"O": 66.67, "Ti": 17.0, "Zr": 16.33}, "method": "One cell of this glass, which learned potentials quenched from the melt and DFT then relaxed. One cell's values scatter about the glass's. Springs kept the hot anions from pairing. So fast a quench leaves more disorder than a real glass has, and the composition may really crystallise or unmix. VASP then calculated the cells in r²SCAN+rVV10 at one k-point, without spin. A cell counts as relaxed if no force is over 0.15 eV/Å. A learned potential proposes how the ions follow a strain or a field, and directions in which it slides are pinned. That can leave one cell's modulus a fifth too high. The moduli are Voigt's averages, an upper bound. Neighbours are counted within 1.32 times the cation's usual distance to its three nearest anions, and their means are over the cations. The mean bond length averages each kind of bond's median. The formation energy is from the elements' crystals and molecules, whose runs had their own cutoff and k-meshes, with no correction. The electrons' responses are plain r²SCAN's. The spectrum is of independent electrons on a finer mesh, with the empty bands raised by HSE06's shift. Tauc's line is fitted where α is 30,000 to 200,000 per cm, and no gap is given where it ends well below the cells' lowest transitions. The index is at 633 nm, from ε∞ in a finite field, with that spectrum's dispersion.", "check_against_measurements": {"summary": "Against measurements on dense films and bulk glasses of oxides and oxynitrides, this method's mean error, and its root-mean-square error in a change, were: density 1% low and 5% (45 cases); Young's modulus 18% low and 21% (29 cases); index 1% high and 3% (34 cases); dielectric constant κ 3% low and 37% (76 cases); Tauc gap 13% low and 23% (31 cases, and 1 with no value). Over amorphous materials of all sorts, they were 1% high and 2% for 50 bond lengths, and 1% high and 13% for 53 coordination numbers. No formation energy or thermal conductivity was compared.", "properties": {"density": {"bar": "met", "least_change_taken_as_resolved": "12%"}, "Young's modulus": {"bar": "missed, with an error in a change of 21% (23% among films), against a bar of 11% and 64% for predicting no change", "least_change_taken_as_resolved": "26%"}, "refractive index": {"bar": "missed, with an error in a change of 4.1% among films, against a bar of 3.5% and 19% for predicting no change", "least_change_taken_as_resolved": "7%"}, "dielectric constant κ": {"bar": "missed, with an error in a change of 37% (45% among films), against a bar of 15% and 90% for predicting no change", "least_change_taken_as_resolved": "57%"}, "Tauc gap": {"bar": "missed, with an error in a change of 23%, against a bar of 9% and 39% for predicting no change", "least_change_taken_as_resolved": "26%"}, "mean bond length": {"bar": "missed, with an error in a change of 2.7% among films, against a bar of 2% and 22% for predicting no change", "least_change_taken_as_resolved": "4%"}, "mean coordination number": {"bar": "missed, with an error in a change of 13% (15% among films), against a bar of 10% and 69% for predicting no change", "least_change_taken_as_resolved": "17%"}}}, "known_limit": "In the comparison with measurements, five of nine films with much La or Zr had a calculated κ of 1.6 to 1.8 times the measured one, though two of LaLuO₃ had a third too little. So a rise in κ that comes from adding either may not be real.", "atoms_in_the_cell": {"O": 66, "Ti": 17, "Zr": 16}, "density_g_per_cm3": 4.696, "youngs_modulus_gpa": 100.563, "mean_coordination": 6.0, "mean_bond_length_angstrom": 2.025, "formation_energy_ev_per_atom": -3.459, "static_dielectric_constant": 29.249, "refractive_index": 2.298, "tauc_gap_ev": 4.223, "bulk_modulus_gpa": 107.746, "shear_modulus_gpa": 37.4, "electronic_dielectric_constant": 5.028, "hse06_gap_between_levels_at_gamma_ev": 4.013, "failures": [], "structure_from_the_learned_potential": {"cubic_cell_side_angstrom": 10.587, "positions_angstrom": {"O": [[10.082, 9.211, 3.015], [1.16, 0.185, 4.618], [1.619, 1.121, 0.274], [8.584, 5.395, 0.552], [2.014, 0.321, 7.227], [2.821, 0.043, 2.296], [7.455, 5.204, 3.038], [10.003, 3.969, 4.906], [9.498, 9.257, 5.456], [7.989, 7.693, 3.612], [0.797, 5.22, 6.738], [9.229, 8.018, 7.741], [0.579, 6.612, 4.416], [4.091, 2.117, 6.714], [4.624, 1.79, 9.668], [9.304, 0.99, 3.282], [5.169, 10.252, 0.417], [7.193, 2.803, 1.695], [7.189, 9.146, 8.56], [4.662, 7.711, 10.028], [5.184, 4.233, 2.385], [6.992, 9.937, 5.721], [4.756, 1.668, 2.412], [5.548, 6.277, 4.923], [1.411, 6.987, 9.254], [9.319, 1.177, 6.337], [9.705, 7.99, 10.148], [0.387, 4.744, 2.69], [1.281, 8.535, 0.995], [6.802, 1.262, 7.585], [3.753, 8.43, 1.582], [1.672, 2.657, 5.349], [0.663, 4.49, 10.539], [9.891, 6.967, 2.015], [7.444, 8.111, 0.393], [9.932, 10.4, 0.75], [9.883, 2.525, 8.841], [6.853, 1.171, 4.011], [4.692, 10.087, 7.599], [3.187, 5.038, 5.882], [10.27, 10.206, 8.42], [9.754, 2.72, 0.895], [5.763, 6.561, 1.65], [9.366, 5.503, 8.535], [2.061, 2.686, 8.457], [3.728, 7.276, 7.668], [5.639, 8.664, 3.162], [7.74, 9.954, 1.931], [4.939, 4.815, 10.383], [1.222, 8.013, 7.006], [2.029, 8.328, 3.436], [7.563, 3.606, 9.677], [5.633, 3.209, 4.938], [8.691, 6.117, 5.628], [2.654, 6.26, 0.78], [6.697, 6.336, 8.993], [7.664, 0.947, 9.891], [0.933, 2.078, 2.804], [2.777, 5.351, 3.155], [2.852, 3.297, 1.136], [3.004, 9.008, 5.558], [4.135, 0.503, 4.757], [2.293, 9.336, 9.175], [5.288, 4.662, 7.521], [8.132, 3.639, 6.961], [3.119, 5.114, 8.743]], "Ti": [[5.997, 2.655, 3.12], [2.647, 8.032, 10.537], [0.791, 3.386, 1.459], [9.171, 8.639, 1.292], [4.899, 6.162, 8.964], [2.654, 1.159, 5.779], [4.977, 4.771, 5.747], [0.208, 8.415, 8.658], [5.495, 8.416, 1.081], [2.079, 6.188, 7.732], [3.19, 9.111, 7.422], [9.545, 4.368, 9.994], [8.085, 2.504, 8.362], [9.389, 4.964, 6.739], [8.021, 7.57, 9.253], [6.407, 6.801, 3.415], [3.684, 4.871, 1.556]], "Zr": [[3.756, 9.365, 3.579], [1.308, 6.795, 2.282], [0.919, 1.201, 8.965], [1.505, 4.695, 4.786], [0.767, 0.091, 2.252], [8.108, 9.862, 3.938], [5.809, 1.112, 5.772], [3.912, 3.227, 8.431], [8.395, 1.19, 1.137], [0.846, 8.674, 5.08], [8.564, 9.952, 7.106], [10.312, 1.882, 4.783], [3.63, 1.28, 0.857], [5.928, 0.081, 9.179], [9.242, 5.818, 3.67], [6.77, 4.707, 0.874]]}}, "structure_relaxed_by_dft": {"cubic_cell_side_angstrom": 10.559, "positions_angstrom": {"O": [[9.85, 9.044, 3.004], [0.919, 0.068, 4.469], [1.651, 1.414, 10.527], [8.454, 5.467, 0.456], [1.985, 0.253, 7.08], [2.769, 0.064, 2.194], [7.474, 5.076, 3.01], [9.997, 3.966, 4.899], [9.401, 9.201, 5.447], [7.916, 7.533, 3.547], [0.855, 5.255, 6.698], [9.312, 8.06, 7.759], [0.607, 6.617, 4.367], [4.416, 2.28, 6.843], [4.646, 1.817, 9.678], [9.026, 0.925, 3.339], [5.163, 10.234, 0.443], [7.085, 2.7, 1.681], [7.253, 9.132, 8.595], [4.716, 7.743, 10.043], [5.168, 4.205, 2.444], [6.975, 9.834, 5.785], [4.56, 1.715, 2.487], [5.614, 6.089, 5.014], [1.383, 7.006, 9.296], [9.476, 1.201, 6.405], [9.673, 7.97, 10.157], [0.485, 4.65, 2.691], [1.305, 8.561, 0.964], [6.938, 1.171, 7.553], [3.843, 8.448, 1.664], [1.682, 2.624, 5.101], [0.64, 4.511, 10.495], [9.881, 6.83, 1.963], [7.368, 7.933, 0.366], [9.856, 10.298, 0.831], [9.871, 2.723, 8.719], [6.573, 0.896, 3.913], [4.709, 10.126, 7.537], [3.307, 4.738, 5.776], [10.274, 10.265, 8.533], [9.61, 2.805, 0.805], [5.667, 6.534, 1.719], [9.287, 5.572, 8.479], [2.187, 2.645, 7.853], [3.712, 7.27, 7.648], [5.645, 8.662, 3.307], [7.527, 9.792, 1.849], [4.933, 4.813, 10.351], [1.245, 8.071, 7.054], [1.868, 8.524, 3.332], [7.472, 3.628, 9.628], [5.85, 3.082, 4.957], [8.716, 6.111, 5.613], [2.689, 6.309, 0.762], [6.637, 6.435, 8.749], [7.646, 0.994, 9.917], [0.736, 1.891, 2.597], [2.81, 5.498, 3.16], [2.834, 3.375, 1.197], [3.026, 8.808, 5.476], [3.933, 0.599, 4.965], [2.403, 9.294, 9.146], [5.304, 4.641, 7.624], [8.042, 3.674, 6.906], [3.059, 5.149, 8.759]], "Ti": [[5.937, 2.552, 3.13], [2.807, 8.087, 0.032], [0.773, 3.312, 1.395], [9.04, 8.509, 1.297], [4.87, 6.268, 8.945], [2.783, 1.603, 6.163], [5.093, 4.569, 5.82], [0.283, 8.483, 8.767], [5.7, 8.531, 1.258], [2.02, 6.269, 7.783], [3.197, 9.127, 7.332], [9.492, 4.419, 9.959], [8.043, 2.552, 8.31], [9.387, 4.934, 6.695], [8.075, 7.464, 9.146], [6.353, 6.598, 3.44], [3.713, 4.943, 1.605]], "Zr": [[3.706, 9.452, 3.611], [1.314, 6.822, 2.254], [0.869, 1.37, 8.718], [1.563, 4.696, 4.76], [0.753, 10.365, 2.325], [7.9, 9.672, 3.921], [5.784, 0.986, 5.794], [3.983, 3.366, 8.554], [8.421, 1.163, 1.195], [0.774, 8.636, 5.103], [8.586, 9.961, 7.12], [10.277, 1.789, 4.679], [3.574, 1.329, 0.838], [5.971, 0.071, 9.185], [9.256, 5.724, 3.65], [6.729, 4.611, 0.874]]}}, "run_times": ["melt and quench on the learned potential PET-MAD-S 1.6 (with VASP's single points, to correct its pressure), 4 runs (99 atoms): 5,512 to 8,112 s each on 4 vCPUs (Intel Xeon).", "r²SCAN+rVV10 relaxation in VASP, 6 runs (99 to 102 atoms): 476 to 4,487 s each on 16 vCPUs (AMD EPYC, Intel Xeon).", "r²SCAN response to a field in VASP, 4 runs (99 to 102 atoms): 1,223 to 3,335 s each on 16 vCPUs (AMD EPYC, Intel Xeon).", "r²SCAN+rVV10 force constants in VASP, 4 runs (99 to 102 atoms): 493 to 1,671 s each on 16 vCPUs (AMD EPYC, Intel Xeon).", "r²SCAN+rVV10 elastic constants in VASP, 6 runs (99 to 102 atoms): 979 to 3,210 s each on 16 vCPUs (AMD EPYC, Intel Xeon).", "HSE06 levels in VASP, 4 runs (99 to 102 atoms): 225 to 377 s each on 16 vCPUs (AMD EPYC, Intel Xeon).", "r²SCAN optical spectrum in VASP, 4 runs (99 to 102 atoms): 587 to 719 s each on 16 vCPUs (AMD EPYC, Intel Xeon).", "melt and quench on the learned potential PET-MAD-S 1.6, 2 runs (102 atoms): 3,534 to 3,913 s each on 4 vCPUs (Intel Xeon)."]}